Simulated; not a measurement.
{"formula": "MgCu2", "space_group": "Fd-3m", "property": "pair of antisites", "of": {"defect": "Cu and Mg on each other's sites", "charge": 0}, "method": {"name": "r²SCAN supercell, relaxed in a fixed cell", "program": "dft", "known_error": "It wasn't checked against measurement; in our tests larger cells changed it by up to 0.52 eV, and may change it by more where the two atoms aren't neighbours or leave their sites."}, "notes": ["Two nearby atoms of unlike elements, from among Cu and Mg, were exchanged in a supercell of 48 atoms that repeats every 9.8 Å, and all atoms were relaxed in the fixed cell."], "values": {"energy_to_exchange_two_nearby_atoms_eV": 1.23}, "structure": {"origin_choice": 2, "cell": {"a": 6.958}, "sites": [["Mg", "8a", 0.125, 0.125, 0.125], ["Cu", "16d", 0.5, 0.5, 0.5]], "relaxed_in": "r²SCAN", "starting_structure": "a measured one from the Crystallography Open Database"}, "ground_state": {"method": "r²SCAN", "program": "dft", "energy_above_hull_meV_per_atom": 0, "magnetic_order": "none"}, "notes_on_the_results": {"notes": ["The pair is Cu–Mg (2.88 Å), whose exchange takes 1.23 eV.", "The mean distance to the atoms that were nearest to each site goes from 2.46 to 2.51 Å with Mg on Cu's site (6 Cu) and from 2.92 to 2.89 Å with Cu on Mg's site (5 Mg and 11 Cu, which end at 2.80 to 3.01 Å).", "The final run's finer k-points raised the swap's energy by 0.08 eV, which is included. A learned potential (PET-OMat) gave DFT its first guess, and found no other low minimum by pushing the atoms around this pair, leaving aside any in which it goes back."]}, "run_times": {"this_property": ["The learned potential PET-OMat, relaxations of a supercell with an antisite pair (48 atoms, 1 defect position): 23 s on 16 vCPUs (AMD EPYC).", "r²SCAN relaxation in a fixed cell, 2 runs (48 atoms, 3×3×3 k-mesh, 4 steps): 48 to 52 s each on 16 vCPUs (Intel Xeon).", "r²SCAN single point, 3 runs (48 atoms): from 2.6 min (3×3×3 k-mesh, spin-polarised) to 3.9 min (6×6×6 k-mesh) on 16 vCPUs (Intel Xeon), summing to 9.2 min.", "r²SCAN single point, 2 runs (6 atoms): 5 s (6×6×6 k-mesh) and 10 s (12×12×12 k-mesh) on 4 vCPUs (Intel Xeon).", "Together these used 3.0 vCPU-hours.", "Its runs, timed or not, include those on the perfect crystal."]}}